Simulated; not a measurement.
{"formula": "Zr4CoCu3", "space_group": "Pmm2", "property": "magnetic ground state among collinear orders", "method": {"name": "r²SCAN", "program": "dft", "known_error": "On metals of V to Ni other than oxides and halides in our tests, it told rightly whether a magnet has a net moment or is an antiferromagnet in 82 of 96, made strong magnets' net moments 14% too large on average, and gave moments to 13 of 22 that have no magnetic order. Its competing phases and elements may have used any of our builds. Put on one zero, their energies agreed within 0.13 meV per atom in nine of ten, but about one magnetic run in fifty ended in another state."}, "notes": ["The moments are spins alone, and a site's is that within a sphere whose radius is about 0.4 of its atom's shortest bond.", "A label such as Zr1 counts that element's sites, in the structure's order.", "r²SCAN puts the magnetic metals Cr, Fe and Co too low in energy beside many of their compounds, so one that has been made can seem unstable, most of all where that element is among its competing phases.", "Plain r²SCAN's moments in the antiferromagnetic metals that we tested were about right where the measured ones are large, but 1 to 2 μB too high where those are about 2 μB or less. Plain r²SCAN also gives moments, small or large, to many metals that have no magnetic order."], "caution": "Some of these results are doubtful; see the notes after them.", "structure": {"cell": {"a": 3.265, "b": 4.16, "c": 10.171}, "sites": [["Zr", "1a", 0, 0, 0], ["Zr", "1b", 0, 0.5, 0.2984], ["Zr", "1c", 0.5, 0, 0.5178], ["Zr", "1d", 0.5, 0.5, 0.7938], ["Co", "1a", 0, 0, 0.7344], ["Cu", "1b", 0, 0.5, 0.5759], ["Cu", "1c", 0.5, 0, 0.2265], ["Cu", "1d", 0.5, 0.5, 0.0775]], "relaxed_in": "r²SCAN", "starting_structure": "a calculated one from the Alexandria database"}, "values": {"magnetic_order": "antiferromagnetic", "kind_of_order_is_decided_in_this_method": true, "net_moment_μB_per_formula_unit": 0.0, "site_moments_μB": {"Zr1": [0.1, -0.1], "Zr2": [0.25, -0.25], "Zr3": [0.2, -0.2], "Zr4": [0.18, -0.18], "Co": [1.06, -1.06], "Cu1": [0.07, -0.07], "Cu2": [0.06, -0.06], "Cu3": [0.04, -0.04]}, "list_of_orders": [{"order": "the ground state's order (spins opposed in none of the Co–Co pairs at 3.26 Å, none at 4.16 Å and all at 10.19 Å)", "energy_meV_per_magnetic_atom": -22}, {"order": "parallel spins", "energy_meV_per_magnetic_atom": 0}, {"order": "spins opposed in none of the Co–Co pairs at 3.26 Å, all at 4.16 Å and all at 10.19 Å", "energy_meV_per_magnetic_atom": 30}, {"order": "spins opposed in none of the Co–Co pairs at 3.26 Å, all at 4.16 Å and none at 10.19 Å", "energy_meV_per_magnetic_atom": 32}, {"order": "spins opposed in all of the Co–Co pairs at 3.26 Å, none at 4.16 Å and all at 10.19 Å", "energy_meV_per_magnetic_atom": 66}]}, "ground_state": {"method": "r²SCAN", "program": "dft", "energy_above_hull_meV_per_atom": 35}, "notes_on_the_results": {"notes": ["By their coarse meshes of k-points, the list's energies can be several meV off.", "Spins are parallel out to 9.80 Å, and opposed in all of the Co–Co pairs at 10.17 Å and in none at 10.58 Å. The spins form alternating (001) layers, 10.2 Å apart.", "This is the lowest state found from 11 collinear starts. The list's distances and energies, per Co, are from rougher runs with fewer k-points, on the structure relaxed from parallel spins. With the two compared states relaxed and with the full k-points, this state lies 23 meV per Co below parallel spins. The list leaves out further states, from +48 up."]}}